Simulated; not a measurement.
{"formula": "TiFe4Rh", "space_group": "F-43m", "property": "optical response and colour of a metal", "method": {"name": "r²SCAN", "program": "dft", "known_error": "In our tests on 21 metals, its reflectance near 633 nm missed the measured one by 4 percentage points in the median, but by 19 to 28 in copper, TiN and AuAl₂, and in an earlier test by 38 in VN."}, "notes": ["The spectrum is that of independent particles, without local fields or spin–orbit coupling. The free electrons' damping isn't calculated, but taken as 0.1 eV. The transitions between bands are smeared by 0.1 eV, and their lifetimes, which would smooth peaks and dips, are left out.", "A reflectance is a flat surface's at normal incidence, and the colour is that of its mirror reflection in daylight. They and ε are means over polarisations. The film is free-standing and has that mean ε, and the sunlight is AM1.5G. The sphere is far smaller than the wavelength, and a value for a range is a mean over photon energy.", "These are the figures of the magnetic order that is given, and can change much with that order. The plasma energy and colour can be far off if the moments are false.", "The lowest plasmon is taken as the first energy at which ε₁ rises through zero with an ε₂ under 2, or under 5 if that zero is sharp. The strongest peak of energy loss can lie far higher. Over 8 eV ε₁ often grazes zero, so the plasmon can be many eV wide, and another zero could have counted. Its energy hasn't been tested against measurement.", "The remaining notes are on the crystal's structure and ground state.", "r²SCAN puts the magnetic metals Cr, Fe and Co too low in energy beside many of their compounds, so one that has been made can seem unstable, most of all where that element is among its competing phases.", "r²SCAN can give a metal moments that are too large, or that the real one lacks, and can choose the wrong order."], "caution": "The crystal's structure or ground state is in some doubt; see the notes after the results.", "structure": {"cell": {"a": 6.777}, "sites": [["Ti", "4a", 0, 0, 0], ["Fe", "16e", 0.6248, 0.6248, 0.6248], ["Rh", "4c", 0.25, 0.25, 0.25]], "relaxed_in": "r²SCAN", "starting_structure": "a calculated one from the Alexandria database"}, "values": {"unscreened_plasma_energy_of_free_electrons_eV": 3.16, "lowest_plasmon_eV": 9.43, "interband_onset_eV": null, "reflectance_percent": {"450 nm": 52, "550 nm": 61, "633 nm": 65, "650 nm": 65}, "permittivity_at_633_nm": {"ε1": -8.2, "ε2": 30}, "interband_ε2": {"0.5 eV": 58, "0.75 eV": 56, "1 eV": 64, "1.25 eV": 38, "1.5 eV": 41, "2 eV": 28, "3 eV": 17, "5 eV": 7.1}, "plasmonic_quality_−ε1/ε2_at_633_nm": 0.27, "colour_CIELAB": {"L*": 82, "a*": 2, "b*": 8, "C*": 8}, "sunlight_absorbed_by_an_opaque_piece_percent": 38, "daylight_through_a_10_nm_film_percent": 19, "absorption_of_a_small_sphere_in_water_um2_per_um3": {"400 to 700 nm": 13, "700 to 1350 nm": 3.4}, "mean_interband_ε2_from_800_to_2500_nm": 52}, "ground_state": {"method": "r²SCAN", "program": "dft", "energy_above_hull_meV_per_atom": 113, "magnetic_order": "ferrimagnetic"}, "notes_on_the_results": {"notes": ["The mean ε₁ first rises through zero at 0.43 eV, but with an ε₂ of 73 that is too damped to count as a plasmon. The lowest zero that is sharp, or has little loss, is the plasmon at 9.43 eV.", "Up to 8 eV, the mean ε₂ of the transitions between bands has a local peak of 76 at 0.9 eV. It is already over 1 at 0.3 eV, the lowest energy that is looked at, so no onset is given. A clear window, in which it stays under 1 just above the plasmon, is looked for only where the plasmon lies under 5 eV.", "The absorption of a small sphere of it in water has no strong, clear peak between 0.5 and 5 eV, but rises to 61 μm² per μm³ by 5 eV. The sphere's plasmon needs ε₁ near −3.5 and a small ε₂.", "The remaining notes are on the crystal's structure and ground state.", "The ground state leaves out spin–orbit coupling, which is strong on Rh, and can change or remove the moments, and with them the order and any gap."]}, "run_times": {"this_property": ["r²SCAN single point with independent-particle optics (6 atoms, 11×11×11 k-mesh, 109 bands, k·p interpolation between the k-points, spin-polarised): 99 s on 4 vCPUs (Intel Xeon)."]}}